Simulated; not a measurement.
{"material": "amorphous Mg₀.₈Ga₀.₂O₁.₁ on monolayer WSe₂", "family": "amorphous insulators on monolayer channels", "design": {"channel": "WSe2", "host": "Mg", "guest": "Ga", "share": 0.2, "nitrogen": 0}, "what": "one periodic stack of amorphous Mg₀.₈Ga₀.₂O₁.₁ and monolayer WSe₂, with two interfaces", "formula": "Ga14Mg56W12H8O81Se24", "method": "A stack is periodic, with one perfect trigonal prismatic sheet of 12 formula units between the two faces of a film of the insulator. The film was melted and quenched alone by the learned potential PET-MAD, with every mass set to 25 u, and four hydrogens on each face, which extra anions balance (two H₂O in an oxide). Restraints kept it within 21 Å, the anions apart, and each hydrogen on an anion near its face. That potential, with D3's dispersion, laid the sheet on the film and set the stack's height. Then r²SCAN+rVV10 relaxed its atoms for up to about eight steps at Γ, and r²SCAN at one other k-point lined up the sheet and the film's middle by the potentials at their atoms. The insulator's edges are medians over 6 cells of the glass alone, which PET-MAD quenched and r²SCAN relaxed. They are from PBE0 with 1/ε∞ of exact exchange, in one snapshot of PET-MAD's zero-point and 300 K vibrations. The sheet is cut from the 2H crystal, as r²SCAN+rVV10 relaxes that. Its edges are the free sheet's in HSE06, each moved as spin–orbit coupling moves r²SCAN's. The code is our DFT code, but for the crystal, the spin–orbit shifts and the glass's ε∞, which are VASP's.", "check_against_measurements": {"summary": "This method failed its check, against 20 barriers for holes by photoemission on MoS₂ and WS₂ of one or more layers. A change of insulator was 1.31 eV off (root mean square), where 0.5 was allowed and predicting no change gives 1.28. The values were 1.0 eV off, and the worst, one each of TiO₂ and ZnO, 2.5 eV. Three changes of channel on silica were 0.95 eV off, against 0.57. Six conduction edges by internal photoemission were from 0.4 eV too low to 1.4 eV too high. These figures are from before hydrogen was tethered to the anions in the melt. The channel's gap, which the barrier for electrons subtracts, is unchecked, as are the density, the permittivity and the bonds.", "properties": {}}, "caveats": ["The barriers rest on the dipoles of the film's faces, which the potential and the assumed amount of hydrogen set, and the standard errors leave that out. The potential feels no long-range field, and nothing keeps a film unpolarised. So a stack's barriers are for the film's middle, between faces whose own can differ by 2 eV. An insulator that is grown on a sheet may meet it quite differently, and its screening of the sheet's gap isn't included.", "A stack has a gap if r²SCAN gives it over 0.3 eV at its one k-point. The others are averaged in, and the mean is unsound if they are the majority.", "By our own rule, a cell is partly crystallised if its cations' strongest Bragg peak is over half a perfect crystal's. Glassy ones have 0.15 to 0.4 of it, and some lie between.", "The hybrid's gaps of these glasses can miss those of real films by about 2 eV either way. Silica's is 9.9 eV against a measured 8.9 (Afanas'ev and Stesmans, 2000).", "The quick quench leaves defects in some films, such as molecules of water, or silicon with under four anions."], "this_stack": {"electron_barrier_ev": 1.405, "hole_barrier_ev": 2.169, "r2scan_gap_at_one_k_point_ev": 2.101}, "mean_of_all_stacks": {"electron_barrier_ev": 1.534, "hole_barrier_ev": 2.04, "percent_with_a_gap": 100.0}, "partly_crystallised": false, "strongest_bragg_peak_of_the_cations": 0.245, "closest_pair_across_without_hydrogen": {"atoms": "Se–O", "angstrom": 2.95}, "hydrogens_on_no_anion": 0, "oxygens_with_two_or_more_hydrogens": 0, "quench_ps": 15.3, "structure_from_learned_potential": {"lattice_angstrom": [[11.424, 0.0, 0.0], [-5.712, 9.894, 0.0], [0.0, 0.0, 26.672]], "sites_fractional": [["W", 0.1666, 0.6616, 0.0662], ["Se", 0.8324, 0.3292, 0.0028], ["Se", 0.8346, 0.3297, 0.1257], ["W", 0.3314, 0.9946, 0.0658], ["Se", 0.0, 0.6628, 0.0048], ["Se", 0.9986, 0.6617, 0.1282], ["W", 0.1654, 0.1624, 0.0654], ["Se", 0.8326, 0.8285, 0.0037], ["Se", 0.8318, 0.8295, 0.1284], ["W", 0.3325, 0.4958, 0.0657], ["Se", 0.999, 0.1613, 0.0026], ["Se", 0.9989, 0.1623, 0.1277], ["W", 0.4995, 0.8287, 0.0659], ["Se", 0.1671, 0.4967, 0.0029], ["Se", 0.1655, 0.4943, 0.1281], ["W", 0.4987, 0.3299, 0.0656], ["Se", 0.1648, 0.9946, 0.0036], ["Se", 0.1658, 0.9963, 0.1282], ["W", 0.6655, 0.6621, 0.0659], ["Se", 0.3323, 0.3294, 0.0031], ["Se", 0.3319, 0.3287, 0.128], ["W", 0.8322, 0.9956, 0.0654], ["Se", 0.4995, 0.6623, 0.0033], ["Se", 0.4989, 0.6621, 0.1284], ["W", 0.6656, 0.1617, 0.065], ["Se", 0.3327, 0.8278, 0.0039], ["Se", 0.3329, 0.8293, 0.1284], ["W", 0.8317, 0.4961, 0.0654], ["Se", 0.4978, 0.162, 0.0038], ["Se", 0.4989, 0.1623, 0.1273], ["W", 0.9987, 0.8292, 0.0663], ["Se", 0.6655, 0.496, 0.0031], ["Se", 0.6656, 0.4952, 0.1281], ["W", 0.0011, 0.329, 0.0647], ["Se", 0.6652, 0.9946, 0.0028], ["Se", 0.666, 0.9968, 0.1278], ["Mg", 0.6267, 0.424, 0.5502], ["O", 0.1156, 0.5388, 0.3708], ["O", 0.6682, 0.0859, 0.4078], ["O", 0.5883, 0.1464, 0.3191], ["Mg", 0.7586, 0.5549, 0.3523], ["Mg", 0.1917, 0.8732, 0.4918], ["Ga", 0.8234, 0.016, 0.5415], ["Mg", 0.3826, 0.1856, 0.4767], ["Mg", 0.3685, 0.3676, 0.7865], ["O", 0.2475, 0.5072, 0.4542], ["O", 0.1881, 0.7921, 0.4246], ["Mg", 0.7601, 0.3619, 0.464], ["O", 0.3833, 0.2963, 0.6177], ["O", 0.3917, 0.41, 0.7116], ["O", 0.0327, 0.3988, 0.8368], ["Mg", 0.1271, 0.8058, 0.6391], ["O", 0.5334, 0.6416, 0.667], ["O", 0.1366, 0.2239, 0.6642], ["Mg", 0.578, 0.7153, 0.8368], ["O", 0.4142, 0.5652, 0.8032], ["O", 0.3615, 0.8636, 0.3509], ["Mg", 0.0763, 0.1059, 0.412], ["Mg", 0.0032, 0.3167, 0.524], ["O", 0.2379, 0.2246, 0.4509], ["O", 0.9447, 0.1014, 0.4863], ["Mg", 0.9848, 0.5372, 0.841], ["Mg", 0.3464, 0.4357, 0.5074], ["Mg", 0.5493, 0.9799, 0.673], ["O", 0.6468, 0.5561, 0.601], ["Mg", 0.5239, 0.6165, 0.7405], ["Ga", 0.5232, 0.4717, 0.6557], ["O", 0.6314, 0.4088, 0.6837], ["Mg", 0.4415, 0.4287, 0.3064], ["O", 0.9779, 0.0158, 0.5793], ["Ga", 0.0016, 0.2553, 0.797], ["O", 0.5233, 0.3467, 0.7983], ["Mg", 0.9589, 0.6043, 0.5451], ["Mg", 0.2197, 0.5139, 0.8066], ["O", 0.7899, 0.5204, 0.5033], ["O", 0.5992, 0.2029, 0.4928], ["Ga", 0.7527, 0.1796, 0.7339], ["O", 0.2469, 0.0525, 0.5246], ["O", 0.9514, 0.7042, 0.6065], ["O", 0.6817, 0.2412, 0.2284], ["O", 0.4015, 0.9803, 0.7928], ["O", 0.7082, 0.7057, 0.8818], ["Mg", 0.1578, 0.8297, 0.842], ["Mg", 0.7047, 0.4498, 0.7555], ["O", 0.9901, 0.7812, 0.5078], ["O", 0.7369, 0.8243, 0.5475], ["O", 0.9513, 0.9278, 0.7124], ["Mg", 0.1147, 0.1233, 0.5204], ["O", 0.4122, 0.0791, 0.4229], ["Mg", 0.2757, 0.3721, 0.4021], ["O", 0.3402, 0.8327, 0.5126], ["O", 0.003, 0.6909, 0.8841], ["Mg", 0.9031, 0.8201, 0.5667], ["O", 0.1763, 0.3125, 0.5461], ["O", 0.2643, 0.1225, 0.7531], ["O", 0.1702, 0.5435, 0.7267], ["O", 0.4071, 0.7954, 0.7222], ["O", 0.8981, 0.0014, 0.3818], ["Mg", 0.0774, 0.3441, 0.3289], ["O", 0.6756, 0.2526, 0.7722], ["O", 0.9352, 0.293, 0.7359], ["O", 0.4371, 0.6279, 0.5353], ["Mg", 0.1279, 0.549, 0.6116], ["Mg", 0.5764, 0.4636, 0.4409], ["O", 0.9005, 0.6879, 0.4031], ["Mg", 0.2255, 0.1535, 0.3109], ["O", 0.8066, 0.5102, 0.8233], ["O", 0.9329, 0.0748, 0.7972], ["Mg", 0.3277, 0.0983, 0.5914], ["O", 0.3868, 0.2464, 0.2769], ["O", 0.0824, 0.5265, 0.5402], ["O", 0.8758, 0.5772, 0.7201], ["Mg", 0.8006, 0.922, 0.7546], ["Ga", 0.5876, 0.6801, 0.3948], ["Mg", 0.0333, 0.0293, 0.6512], ["O", 0.6421, 0.4521, 0.2954], ["Ga", 0.2341, 0.3323, 0.6109], ["O", 0.6783, 0.9536, 0.2992], ["O", 0.2497, 0.4894, 0.6357], ["Mg", 0.2724, 0.6325, 0.5129], ["O", 0.471, 0.4916, 0.3875], ["O", 0.7104, 0.1657, 0.6664], ["O", 0.1767, 0.678, 0.812], ["O", 0.9172, 0.3411, 0.4622], ["Mg", 0.4688, 0.9872, 0.8646], ["O", 0.8943, 0.9092, 0.2841], ["Ga", 0.4103, 0.8686, 0.5772], ["O", 0.9484, 0.6747, 0.3168], ["Mg", 0.6587, 0.3306, 0.8391], ["Mg", 0.6874, 0.7851, 0.2844], ["O", 0.6931, 0.7333, 0.7762], ["Mg", 0.8544, 0.1324, 0.4258], ["O", 0.182, 0.3278, 0.7792], ["O", 0.1988, 0.0054, 0.646], ["Mg", 0.47, 0.1693, 0.7663], ["Mg", 0.5915, 0.2039, 0.3863], ["Mg", 0.8488, 0.6988, 0.8415], ["O", 0.6666, 0.9891, 0.7385], ["Mg", 0.8127, 0.546, 0.6481], ["Mg", 0.554, 0.2553, 0.2727], ["O", 0.5221, 0.8419, 0.6193], ["O", 0.68, 0.3971, 0.4038], ["O", 0.2538, 0.7465, 0.6162], ["Ga", 0.8663, 0.0342, 0.316], ["Mg", 0.9233, 0.8402, 0.3496], ["Mg", 0.5341, 0.0128, 0.4625], ["O", 0.2397, 0.3298, 0.3291], ["Ga", 0.0734, 0.4289, 0.4266], ["O", 0.0173, 0.8454, 0.8042], ["O", 0.5049, 0.7695, 0.4207], ["O", 0.4804, 0.377, 0.501], ["O", 0.916, 0.208, 0.2971], ["Mg", 0.9753, 0.4775, 0.7148], ["O", 0.1433, 0.7934, 0.7125], ["O", 0.7115, 0.7091, 0.3472], ["Mg", 0.0485, 0.6686, 0.3766], ["O", 0.6368, 0.9814, 0.5177], ["Mg", 0.9611, 0.767, 0.7368], ["Mg", 0.1916, 0.3877, 0.7079], ["O", 0.5353, 0.8638, 0.8404], ["O", 0.8381, 0.1864, 0.5641], ["Mg", 0.8393, 0.2905, 0.6212], ["Ga", 0.2275, 0.7171, 0.7462], ["O", 0.5966, 0.1765, 0.8835], ["Ga", 0.2798, 0.9489, 0.3821], ["O", 0.0517, 0.2719, 0.398], ["O", 0.4561, 0.0942, 0.6945], ["Ga", 0.6472, 0.1483, 0.5506], ["Mg", 0.5859, 0.236, 0.6519], ["Mg", 0.7294, 0.1485, 0.2768], ["Ga", 0.5082, 0.9037, 0.7774], ["O", 0.4803, 0.0556, 0.5896], ["Mg", 0.3116, 0.7114, 0.398], ["O", 0.6716, 0.667, 0.4564], ["O", 0.9526, 0.4698, 0.6418], ["Mg", 0.5591, 0.9708, 0.3482], ["Mg", 0.2739, 0.9812, 0.7153], ["Mg", 0.3816, 0.6813, 0.659], ["Mg", 0.072, 0.0308, 0.7757], ["Ga", 0.8427, 0.6819, 0.4661], ["O", 0.154, 0.0035, 0.3623], ["Mg", 0.5863, 0.7021, 0.5946], ["O", 0.2934, 0.9377, 0.8915], ["O", 0.6916, 0.3139, 0.5878], ["O", 0.5172, 0.612, 0.2689], ["Mg", 0.5896, 0.7732, 0.4945], ["Mg", 0.2999, 0.2152, 0.6885], ["H", 0.7297, 0.2885, 0.1989], ["H", 0.969, 0.6767, 0.2819], ["H", 0.6691, 0.5094, 0.2663], ["H", 0.4636, 0.6107, 0.2409], ["H", 0.0086, 0.6905, 0.92], ["H", 0.7243, 0.7352, 0.916], ["H", 0.584, 0.1905, 0.9182], ["H", 0.2683, 0.9527, 0.9241]]}, "structure_after_r2scan": {"lattice_angstrom": [[11.424, 0.0, 0.0], [-5.712, 9.894, 0.0], [0.0, 0.0, 26.672]], "sites_fractional": [["W", 0.2169, 0.6937, 0.0724], ["Se", 0.8824, 0.3605, 0.0092], ["Se", 0.884, 0.3606, 0.1338], ["W", 0.3805, 0.0253, 0.072], ["Se", 0.0497, 0.6944, 0.0106], ["Se", 0.049, 0.6936, 0.1348], ["W", 0.2159, 0.1942, 0.0724], ["Se", 0.8821, 0.8606, 0.0097], ["Se", 0.882, 0.8607, 0.1354], ["W", 0.3821, 0.5267, 0.0723], ["Se", 0.0488, 0.1932, 0.0095], ["Se", 0.0492, 0.1941, 0.1349], ["W", 0.5495, 0.8615, 0.0725], ["Se", 0.2165, 0.5276, 0.0092], ["Se", 0.2158, 0.5266, 0.135], ["W", 0.5482, 0.361, 0.0722], ["Se", 0.2143, 0.0269, 0.0098], ["Se", 0.2155, 0.0273, 0.1352], ["W", 0.7163, 0.6939, 0.0724], ["Se", 0.382, 0.3606, 0.0094], ["Se", 0.3822, 0.3605, 0.1353], ["W", 0.8819, 0.027, 0.0724], ["Se", 0.5494, 0.6944, 0.01], ["Se", 0.5493, 0.6942, 0.1348], ["W", 0.7157, 0.1936, 0.0722], ["Se", 0.3831, 0.8598, 0.0095], ["Se", 0.3824, 0.8606, 0.1352], ["W", 0.8818, 0.5268, 0.0721], ["Se", 0.5481, 0.1935, 0.0102], ["Se", 0.5466, 0.1922, 0.134], ["W", 0.0483, 0.8609, 0.0726], ["Se", 0.7155, 0.5272, 0.0095], ["Se", 0.7154, 0.5266, 0.1351], ["W", 0.0501, 0.3608, 0.0717], ["Se", 0.7157, 0.0272, 0.0095], ["Se", 0.716, 0.0283, 0.1353], ["Mg", 0.6137, 0.416, 0.5488], ["O", 0.105, 0.5343, 0.3686], ["O", 0.6603, 0.0815, 0.4029], ["O", 0.5776, 0.1423, 0.3146], ["Mg", 0.7482, 0.5537, 0.3507], ["Mg", 0.1791, 0.8649, 0.4903], ["Ga", 0.8108, 0.0078, 0.5391], ["Mg", 0.3713, 0.1787, 0.4737], ["Mg", 0.3579, 0.3609, 0.7856], ["O", 0.2352, 0.5006, 0.4524], ["O", 0.1779, 0.7891, 0.4219], ["Mg", 0.7493, 0.3556, 0.4616], ["O", 0.3678, 0.2878, 0.6164], ["O", 0.3778, 0.4028, 0.7108], ["O", 0.0201, 0.3864, 0.8379], ["Mg", 0.1108, 0.7939, 0.6381], ["O", 0.5181, 0.6322, 0.6649], ["O", 0.1217, 0.2147, 0.6628], ["Mg", 0.5663, 0.7045, 0.8358], ["O", 0.4004, 0.5556, 0.803], ["O", 0.3511, 0.8579, 0.3478], ["Mg", 0.0684, 0.1022, 0.4085], ["Mg", 0.9901, 0.3079, 0.5218], ["O", 0.2287, 0.2202, 0.4477], ["O", 0.9322, 0.0918, 0.4835], ["Mg", 0.9718, 0.5245, 0.8413], ["Mg", 0.334, 0.4263, 0.5056], ["Mg", 0.5402, 0.968, 0.6728], ["O", 0.6347, 0.5466, 0.6003], ["Mg", 0.5058, 0.6128, 0.7388], ["Ga", 0.5092, 0.4621, 0.6548], ["O", 0.6143, 0.3946, 0.6825], ["Mg", 0.4332, 0.4272, 0.304], ["O", 0.9655, 0.0082, 0.5775], ["Ga", 0.9892, 0.2451, 0.7966], ["O", 0.5083, 0.3335, 0.7979], ["Mg", 0.9449, 0.595, 0.5435], ["Mg", 0.2063, 0.5034, 0.8063], ["O", 0.7768, 0.5127, 0.5012], ["O", 0.5893, 0.1955, 0.4894], ["Ga", 0.7404, 0.17, 0.7328], ["O", 0.2344, 0.0454, 0.5214], ["O", 0.9366, 0.6937, 0.6048], ["O", 0.7, 0.2671, 0.2288], ["O", 0.3913, 0.9699, 0.7937], ["O", 0.6961, 0.6947, 0.8816], ["Mg", 0.1457, 0.8169, 0.8421], ["Mg", 0.6887, 0.4381, 0.7545], ["O", 0.978, 0.7741, 0.5062], ["O", 0.7235, 0.8161, 0.5459], ["O", 0.94, 0.918, 0.712], ["Mg", 0.1009, 0.114, 0.5183], ["O", 0.4044, 0.0752, 0.4191], ["Mg", 0.2669, 0.369, 0.3998], ["O", 0.3213, 0.819, 0.5122], ["O", 0.9901, 0.6767, 0.8855], ["Mg", 0.8899, 0.8119, 0.5653], ["O", 0.1629, 0.3034, 0.5441], ["O", 0.2519, 0.111, 0.7506], ["O", 0.1553, 0.5336, 0.726], ["O", 0.3961, 0.7807, 0.7229], ["O", 0.8908, 0.998, 0.3777], ["Mg", 0.07, 0.3411, 0.3263], ["O", 0.6613, 0.2412, 0.7709], ["O", 0.9223, 0.2843, 0.7363], ["O", 0.4239, 0.618, 0.534], ["Mg", 0.1123, 0.5392, 0.6106], ["Mg", 0.5665, 0.4583, 0.4392], ["O", 0.8893, 0.6827, 0.4014], ["Mg", 0.2211, 0.1519, 0.3079], ["O", 0.7938, 0.4983, 0.8232], ["O", 0.9212, 0.0645, 0.797], ["Mg", 0.3125, 0.0902, 0.5888], ["O", 0.382, 0.2459, 0.2729], ["O", 0.0671, 0.5156, 0.539], ["O", 0.8599, 0.5672, 0.7193], ["Mg", 0.7888, 0.9128, 0.7543], ["Ga", 0.5771, 0.676, 0.3935], ["Mg", 0.0194, 0.0196, 0.6498], ["O", 0.635, 0.4554, 0.2927], ["Ga", 0.2191, 0.3235, 0.6093], ["O", 0.6709, 0.9531, 0.295], ["O", 0.2343, 0.4799, 0.6344], ["Mg", 0.258, 0.6215, 0.5125], ["O", 0.4623, 0.4874, 0.3851], ["O", 0.6997, 0.1557, 0.665], ["O", 0.163, 0.6665, 0.8116], ["O", 0.9059, 0.334, 0.4596], ["Mg", 0.4569, 0.9748, 0.8647], ["O", 0.8825, 0.9019, 0.2801], ["Ga", 0.3945, 0.8602, 0.5762], ["O", 0.9384, 0.6732, 0.3145], ["Mg", 0.6448, 0.317, 0.8379], ["Mg", 0.6764, 0.7815, 0.2825], ["O", 0.6768, 0.7247, 0.7745], ["Mg", 0.8448, 0.126, 0.4226], ["O", 0.169, 0.3173, 0.7781], ["O", 0.1845, 0.9944, 0.6434], ["Mg", 0.4552, 0.1557, 0.7651], ["Mg", 0.5825, 0.1997, 0.3824], ["Mg", 0.8381, 0.6862, 0.843], ["O", 0.6553, 0.9798, 0.7381], ["Mg", 0.7965, 0.5357, 0.6469], ["Mg", 0.5529, 0.2611, 0.2699], ["O", 0.5084, 0.8338, 0.6175], ["O", 0.6702, 0.3925, 0.4008], ["O", 0.2395, 0.7365, 0.6161], ["Ga", 0.8588, 0.0303, 0.3118], ["Mg", 0.9139, 0.8369, 0.3467], ["Mg", 0.5293, 0.0103, 0.4583], ["O", 0.2325, 0.3265, 0.3264], ["Ga", 0.0622, 0.4227, 0.4243], ["O", 0.0045, 0.8345, 0.8051], ["O", 0.4923, 0.7635, 0.419], ["O", 0.4694, 0.3696, 0.4988], ["O", 0.9115, 0.2048, 0.2929], ["Mg", 0.9609, 0.4679, 0.7138], ["O", 0.1304, 0.7834, 0.7119], ["O", 0.7013, 0.7076, 0.3454], ["Mg", 0.0377, 0.6645, 0.3743], ["O", 0.6238, 0.9727, 0.5141], ["Mg", 0.9481, 0.7565, 0.7371], ["Mg", 0.1768, 0.3786, 0.7069], ["O", 0.5251, 0.8536, 0.8403], ["O", 0.8241, 0.1772, 0.5613], ["Mg", 0.8246, 0.281, 0.6187], ["Ga", 0.2159, 0.7078, 0.7457], ["O", 0.5835, 0.1642, 0.8837], ["Ga", 0.2704, 0.9444, 0.3792], ["O", 0.0422, 0.2671, 0.395], ["O", 0.4454, 0.0772, 0.6936], ["Ga", 0.6327, 0.1393, 0.5479], ["Mg", 0.5711, 0.2222, 0.6503], ["Mg", 0.7251, 0.1501, 0.2747], ["Ga", 0.4974, 0.8939, 0.7772], ["O", 0.4649, 0.0476, 0.5863], ["Mg", 0.3006, 0.7077, 0.3965], ["O", 0.6607, 0.6621, 0.4544], ["O", 0.9374, 0.4591, 0.641], ["Mg", 0.5481, 0.9664, 0.3436], ["Mg", 0.2595, 0.9722, 0.7108], ["Mg", 0.3669, 0.6724, 0.6568], ["Mg", 0.0606, 0.021, 0.7749], ["Ga", 0.8309, 0.6759, 0.4645], ["O", 0.1459, 0.9997, 0.3584], ["Mg", 0.5735, 0.6923, 0.5929], ["O", 0.2803, 0.9143, 0.8941], ["O", 0.6764, 0.3034, 0.586], ["O", 0.5064, 0.6094, 0.2669], ["Mg", 0.575, 0.7671, 0.4935], ["Mg", 0.2854, 0.2101, 0.6877], ["H", 0.7729, 0.3461, 0.2139], ["H", 0.9586, 0.6774, 0.2795], ["H", 0.6616, 0.5146, 0.2641], ["H", 0.4482, 0.611, 0.2412], ["H", 0.0076, 0.6853, 0.9208], ["H", 0.7018, 0.7109, 0.917], ["H", 0.5905, 0.1818, 0.9191], ["H", 0.2633, 0.9553, 0.9224]]}, "definitions": "The barrier for holes is the channel's valence edge less the insulator's, and that for electrons is the insulator's conduction edge less the channel's. By our own rule, the glass's valence edge passes over one filled level for every 20 anions, which in oxides usually puts it 0.2 to 0.7 eV under the highest, and with nitrogen can put it further. Its conduction edge passes over up to as many empty levels that are spread over fewer than ten atoms.", "run_times": ["r²SCAN and HSE06 on the channel in our DFT code, 2 runs (3 to 12 atoms): 24 to 45 s each on 16 vCPUs (AMD EPYC, Intel Xeon).", "melt, quench and vibrations of the glass with PET-MAD, 6 runs (126 atoms): 2,726 to 3,379 s each on 4 vCPUs (AMD EPYC).", "r²SCAN relaxation of the glass in our DFT code, 6 runs (126 atoms): 96 to 227 s each on 16 vCPUs (AMD EPYC).", "levels of the glass in our DFT code, once with HSE06 and twice with dielectric-dependent PBE0, 6 runs (126 atoms): 321 to 551 s each on 16 vCPUs (AMD EPYC).", "melt and quench of the film with PET-MAD, 16 runs (159 atoms): 1,903 to 3,832 s each on 4 vCPUs (AMD EPYC).", "relaxation of the sheet on the film with PET-MAD and D3, 16 runs (195 atoms): 452 to 760 s each on 4 vCPUs (AMD EPYC).", "r²SCAN+rVV10 relaxation of the stack in our DFT code, 16 runs (195 atoms): 82 to 324 s each on 16 vCPUs (AMD EPYC, Intel Xeon)."]}